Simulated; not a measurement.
{"formula": "AgInP2Se6", "space_group": "P-31c", "property": "Seebeck coefficient against doping and temperature", "of": {"carriers": "electrons"}, "method": {"name": "Boltzmann equation at a constant relaxation time, on r²SCAN's bands with spin–orbit coupling and without rVV10", "program": "The DFT code and BoltzTraP2 26.3.1", "known_error": "In our tests on 18 doped crystals with gaps under 1 eV in r²SCAN, it missed 76 measured coefficients by 24 μV/K in the median, and nine in ten by under 100. Our checks add no k-points between the lines that a note describes, so a value can occasionally be off by several times what they show, above all where many bands cross near an edge, as in a supercell."}, "notes": ["Each mass is that of one parabolic band with as many electrons and the same conductivity or Seebeck coefficient. Those are of the electrons alone, and count the undoped crystal's own among them.", "The values without an axis are for grains of all orientations side by side.", "While one sign of carrier conducts, the coefficient depends on how the relaxation time changes with energy, and not on its length. The second set of values has scattering in proportion to the density of states, which in doped crystals missed measurements by more, nearly always falling short, and sometimes had the wrong sign.", "Doping only moves the Fermi level in the static crystal's bands, which is crude at 10²¹ per cm³. Phonon drag and polarons are left out, and whether the crystal can be so doped or so heated isn't calculated.", "The remaining notes are on the crystal's structure and ground state.", "r²SCAN+rVV10 puts Cu's and Ag's filled d levels too high, so such a compound's gap is typically 0.6 to 1.1 eV too narrow, and can close."], "caution": "Some of these results are doubtful; see the notes after them.", "values": {"net_doping_per_cm3": [1e+18, 1e+19, 1e+20, 1e+21], "seebeck_coefficient_microvolt_per_K": {"300 K": [-302, -127, -35, null], "600 K": [-394, -205, -75, null], "900 K": [-435, -264, -117, null]}, "seebeck_coefficient_with_scattering_by_density_of_states_microvolt_per_K": {"300 K": [-254, -87, -9, null], "600 K": [-338, -152, -17, null], "900 K": [-380, -197, -36, null]}, "seebeck_coefficient_by_axis_microvolt_per_K": {"a": {"300 K": [-301, -127, -34, null], "600 K": [-393, -204, -73, null], "900 K": [-432, -262, -115, null]}, "c": {"300 K": [-302, -129, -38, null], "600 K": [-397, -209, -81, null], "900 K": [-446, -270, -125, null]}}, "conductivity_over_relaxation_time_1e18_per_ohm_m_s": {"300 K": [0.12, 1.2, 8.8, null], "600 K": [0.11, 1.1, 8.4, null], "900 K": [0.11, 0.97, 7.6, null]}, "conductivity_over_relaxation_time_by_axis_1e18_per_ohm_m_s": {"a": {"300 K": [0.14, 1.4, 10, null], "600 K": [0.13, 1.3, 9.5, null], "900 K": [0.13, 1.1, 8.5, null]}, "c": {"300 K": [0.084, 0.81, 6.4, null], "600 K": [0.079, 0.76, 6.3, null], "900 K": [0.079, 0.7, 5.7, null]}}, "undoped_seebeck_coefficient_microvolt_per_K": {"600 K": -615, "900 K": -429}, "undoped_seebeck_coefficient_with_scattering_by_density_of_states_microvolt_per_K": {"600 K": -744, "900 K": -478}, "undoped_seebeck_coefficient_by_axis_microvolt_per_K": {"a": {"600 K": -586, "900 K": -414}, "c": {"600 K": -716, "900 K": -477}}, "undoped_conductivity_over_relaxation_time_1e18_per_ohm_m_s": {"600 K": 0.0011, "900 K": 0.038}, "undoped_conductivity_over_relaxation_time_by_axis_1e18_per_ohm_m_s": {"a": {"600 K": 0.0012, "900 K": 0.044}, "c": {"600 K": 0.0007, "900 K": 0.026}}, "undoped_carriers_of_each_sign_per_cm3": {"600 K": 8500000000000000.0, "900 K": 3.5e+17}, "fermi_level_above_the_conduction_band_bottom_eV": {"300 K": [-0.02, 0.06, 0.29, null], "600 K": [-0.11, 0.03, 0.28, null], "900 K": [-0.21, -0.03, 0.24, null]}, "conductivity_mass_in_electron_masses": {"300 K": [0.23, 0.24, 0.32, null], "600 K": [0.25, 0.26, 0.33, null], "900 K": [0.28, 0.29, 0.37, null]}, "seebeck_mass_in_electron_masses": {"300 K": [0.22, 0.23, 0.25, null], "600 K": [0.23, 0.23, 0.28, null], "900 K": [0.25, 0.25, 0.31, null]}, "highest_power_factor_over_relaxation_time_1e10_W_per_m_K2_s": {"300 K": 2.6, "600 K": 7.8, "900 K": 12}, "doping_at_that_power_factor_per_cm3": {"300 K": 4e+20, "600 K": 4e+20, "900 K": 4e+20}, "seebeck_coefficient_at_that_power_factor_microvolt_per_K": {"300 K": -35, "600 K": -59, "900 K": -82}, "with_a_coefficient_of_at_least_100_microvolt_per_K": {"highest_power_factor_over_relaxation_time_1e10_W_per_m_K2_s": {"300 K": 1.9, "600 K": 5.1, "900 K": 11}, "doping_at_that_power_factor_per_cm3": {"300 K": 9e+18, "600 K": 3e+19, "900 K": 2e+20}, "seebeck_coefficient_at_that_power_factor_microvolt_per_K": {"300 K": -135, "600 K": -138, "900 K": -101}}, "gap_of_these_bands_eV": 0.93}, "structure": {"cell": {"a": 6.492, "c": 13.416}, "sites": [["Ag", "2c", "1/3", "2/3", 0.25], ["In", "2a", 0, 0, 0.25], ["P", "4f", "1/3", "2/3", 0.6656], ["Se", "12i", 0.0159, 0.3373, 0.6183]], "relaxed_in": "r²SCAN+rVV10", "starting_structure": "a measured one from the Crystallography Open Database"}, "ground_state": {"method": "r²SCAN+rVV10", "program": "dft", "energy_above_hull_meV_per_atom": 0, "magnetic_order": "none"}, "notes_on_the_results": {"notes": ["The undoped crystal's own electrons and holes change the coefficient by 10 μV/K or more up to 10¹⁸ per cm³ at 900 K, and the second set's often at heavier doping and lower temperature too. Those values hang on the gap, and on giving electrons and holes the same relaxation time. r²SCAN usually makes a gap too narrow. HSE06 gives these bands a gap of 1.42 eV.", "The bands have a gap of 0.93 eV, against a gap of 0.95 eV without spin–orbit coupling.", "The sums count the calculated bands' states within 1.2 eV of the band edges, with BoltzTraP2's limit on the Fermi function's argument (fd._FD_XMAX) set to 60. For the second set, our script finds the mean squared velocity at each energy in bins of 0.005 meV, on up to eight randomly shifted k-meshes.", "BoltzTraP2 interpolated the bands from 109 k-points that symmetry leaves distinct, and misses further points near the edges by about 3 meV. The crystal's lattice planes lie up to 13.4 Å apart, so each k-point near a band edge was put on a line of 12 across the zone, at right angles to those planes. As a check, the sums were repeated with lines of half as many, and with a Fourier series that is smoother from one line to the next, each time with other random shifts. That changes the given tables of Seebeck coefficients and conductivities by 4% or less, with a coefficient's size taken as at least 86 μV/K and at most 500.", "The undoped values hang on the gap, and the coefficient above all on the assumption that electrons and holes have the same relaxation time. At 600 K they hold only for a perfect crystal, since a real one's defects can outnumber so few carriers. At 300 K so few carriers cross the gap that they aren't given.", "A null Seebeck coefficient at one doping is where the Fermi level would lie over 0.5 eV beyond the gap, which wasn't calculated.", "The highest power factor is sought among the dopings of 10¹⁷ to 10²¹ per cm³ that give the coefficient the carriers' own sign, and leave the Fermi level within 0.5 eV of the gap. At 300 and 600 K it is still rising at one of those limits. At 300, 600 and 900 K its coefficient is under 100 μV/K in size, so the carriers' own conduction of heat would leave a poor thermoelectric."]}, "run_times": {"this_property": ["r²SCAN single point, 2 runs (20 atoms): 15 s (32 k-points) and 25 s (108 k-points) on 4 vCPUs (AMD EPYC).", "r²SCAN single point with band energies, 5 runs (20 atoms, 75 k-points): from 8 s (bands at 15 k-points) to 16 s (bands at 55 k-points) on 16 vCPUs (AMD EPYC), summing to 51 s.", "r²SCAN+SOC single point with band energies, 3 runs (20 atoms, 48 k-points): from 18 s (bands at 6 k-points) to 60 s (bands at 55 k-points) on 16 vCPUs (AMD EPYC), summing to 1.8 min.", "r²SCAN+SOC single point with band energies (20 atoms, 48 k-points, bands at 65 k-points): 1.7 min on 16 vCPUs (Intel Xeon).", "BoltzTraP2, band interpolation and Boltzmann transport, 3 runs (20 atoms, 12 bands): from 12 s (109 irreducible k-points) to 14 s (64 irreducible k-points) on 4 vCPUs (Intel Xeon), summing to 39 s.", "Together these used 75 vCPU-minutes."]}}